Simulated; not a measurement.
{"formula": "K2Tl2CdF6", "space_group": "C2/m", "property": "effective masses", "method": {"name": "r²SCAN without spin–orbit coupling or phonons, as the bare bands' conductivity masses, averaged over each edge's carriers at 300 K", "program": "The DFT code and BoltzTraP2 26.3.1", "known_error": "Without spin–orbit coupling, masses in compounds of Tl, Pb, Bi, Po or At can be far off, and in our tests on two lead chalcogenides were about four times the measured ones or more."}, "notes": ["A carrier's mass is the harmonic mean over directions.", "The distance to the next band is the least at one k-point, among the states within 0.1 eV of the edge.", "Spin–orbit coupling on its heavy atoms can change the masses markedly.", "Coordinates of k are in the reciprocal axes of the conventional cell.", "The remaining notes are on the crystal's structure and ground state.", "Without spin–orbit coupling, the gap in r²SCAN of a halide of Tl or Pb is typically about 10% too narrow.", "With spin–orbit coupling a gap in r²SCAN is usually too narrow, so it needn't be nearer the real one than the gap without."], "values": {"electron_mass_mₑ": 0.69, "electron_masses_by_direction_mₑ": {"along b": 0.64, "at 2° from a": 0.65, "at 2° from the normal to the ab plane": 0.8}, "electron_density_of_states_mass_mₑ": 1.0, "effective_density_of_conduction_states_at_300_K_per_cm3": 2.5e+19, "conduction_bottom_at": "zone-boundary point k = (0, 0, 0.5)", "distance_to_the_next_conduction_band_eV": 0.52, "hole_mass_mₑ": 2.1, "hole_masses_by_direction_mₑ": {"at 3° from the normal to the bc plane": 1.2, "along b": 1.9, "at 3° from c": 10}, "hole_density_of_states_mass_mₑ": 2.6, "effective_density_of_valence_states_at_300_K_per_cm3": 1e+20, "valence_top_at": "zone-boundary point k = (0, 0, 0.5)", "distance_to_the_next_valence_band_eV": 0.42}, "structure": {"cell": {"a": 6.607, "b": 10.9, "c": 6.489, "beta": 107.33}, "sites": [["K", "4g", 0, 0.3442, 0], ["Tl", "4h", 0, 0.1749, 0.5], ["Cd", "2a", 0, 0, 0], ["F", "4i", 0.1997, 0, 0.7687], ["F", "8j", 0.2002, 0.1502, 0.1929]], "relaxed_in": "r²SCAN", "starting_structure": "a calculated one from the Alexandria database"}, "ground_state": {"method": "r²SCAN", "program": "dft", "energy_above_hull_meV_per_atom": 46, "magnetic_order": "none"}, "run_times": {"this_property": ["r²SCAN single point with band energies, 2 runs (11 atoms, 45 k-points): 18 s (bands at 36 k-points) and 21 s (bands at 75 k-points) on 4 vCPUs (Intel Xeon).", "r²SCAN single point with band energies, 4 runs (11 atoms, 45 k-points): from 7 s (bands at 265 k-points) to 38 s (bands at 320 k-points) on 16 vCPUs, summing to 75 s.", "BoltzTraP2, band interpolation and Boltzmann transport (11 atoms, 4 bands, 634 irreducible k-points): 23 s on 4 vCPUs (AMD EPYC).", "Together these used 24 vCPU-minutes."]}}